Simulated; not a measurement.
{"formula": "Tl2NbO3F", "space_group": "I4mm", "property": "electric field gradients and quadrupole couplings", "method": {"name": "r²SCAN+rVV10", "program": "dft", "known_error": "In our tests on 74 crystals, 83 quadrupole couplings of various elements lay typically 10% from the measured ones, and within 25% four times in five, though small ones can be far off."}, "notes": ["The gradients are for atoms at rest. Vzz is the tensor's principal value of largest size. A coupling is the size of eQVzz/h, for the isotope's tabulated quadrupole moment Q (Stone, IAEA, INDC(NDS)-0833, 2021). A site's number counts its element's sites in the structure's order.", "Spin–orbit coupling is left out, which can move the gradients at and beside Tl. In our tests it moved some heavy elements' by next to nothing, and Bi's in Bi₂Se₃ by over half.", "We haven't compared a gradient at Tl1 and Tl2 with measurement, so the known error doesn't cover it.", "The remaining notes are on the crystal's structure and ground state.", "The gap in r²SCAN+rVV10 is typically 20 to 30% too narrow, by our tests."], "values": {"sites": {"Tl1": {"Vzz_1e21_V_per_m2": -1.75, "asymmetry": 0.0}, "Tl2": {"Vzz_1e21_V_per_m2": 5.6, "asymmetry": 0.0}, "Nb": {"Vzz_1e21_V_per_m2": 4.9, "asymmetry": 0.0, "Vzz_axis": "along c (towards a neighbouring O)", "isotope": "93Nb", "quadrupole_coupling_size_MHz": 37.9, "highest_NQR_line_MHz": 6.32}, "O1": {"Vzz_1e21_V_per_m2": -3.12, "asymmetry": 0.0, "isotope": "17O", "quadrupole_coupling_size_MHz": 1.93, "highest_NQR_line_MHz": 0.579}, "O2": {"Vzz_1e21_V_per_m2": 1.59, "asymmetry": 0.12, "isotope": "17O", "quadrupole_coupling_size_MHz": 0.983, "highest_NQR_line_MHz": 0.294}, "F": {"Vzz_1e21_V_per_m2": 3.15, "asymmetry": 0.0}}}, "structure": {"cell": {"a": 3.941, "c": 14.914}, "sites": [["Tl", "2a", 0, 0, 0], ["Tl", "2a", 0, 0, 0.3163], ["Nb", "2a", 0, 0, 0.6557], ["O", "2a", 0, 0, 0.7775], ["O", "4b", 0, 0.5, 0.1378], ["F", "2a", 0, 0, 0.5071]], "relaxed_in": "r²SCAN+rVV10", "starting_structure": "a calculated one, made by putting other elements into a structure from the Materials Project or the Crystallography Open Database and relaxing it with the learned potential PET-OMat"}, "ground_state": {"method": "r²SCAN+rVV10", "program": "dft", "energy_above_hull_meV_per_atom": 0, "magnetic_order": "none"}, "notes_on_the_results": {"notes": ["By Löwdin's projections, Nb's d orbitals hold 3.04 electrons, and dxy + dx²−y² − (dxz + dyz)/2 − dz² is −0.06, with z along the axis of Vzz. These counts move charge from anions to cations, so they compare only between sites with like neighbours, and to about 0.03 electron. A positive imbalance makes Vzz more positive, but uneven p orbitals, which aren't counted, often outweigh it."]}, "run_times": {"this_property": ["r²SCAN+rVV10 single point with electric field gradients (7 atoms, 400 k-points): 30 s on 4 vCPUs (Intel Xeon).", "r²SCAN+rVV10 single point (7 atoms, 400 k-points): 28 s on 4 vCPUs (Intel Xeon).", "Together these used 3.9 vCPU-minutes."]}}